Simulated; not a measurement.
{"fragment": "AlI2", "formula": "AlI2", "face": "NiAl(110)", "about": "Part of a network of reactions for the thermal atomic layer deposition of NiAl on itself. The slab was cut from the crystal at rev-vdW-DF2's lattice (a = 2.881 Å), and is 6.2 Å thick, with its lowest 50% of atoms held and Al and Ni outermost. In rev-vdW-DF2 it had the lowest surface energy of 8 endings of 5 low-index faces that aren't polar, each in its smallest cell, at chemical potentials midway between those of the film's equilibria with its two neighbouring solids. In rev-vdW-DF2's tests of this slab with Cl, CO and an adatom, a finer k-mesh than the energies' moved an energy of adsorption by up to 0.02 eV (1.2%), a wider cell (where the site was the same) by 0.01 eV (1.1%), and more held layers by 0.04 eV (2.9%), where the percentages are of those energies' mean size.", "method": "Plane-wave PAW DFT. rev-vdW-DF2 made the structures and vibrations, from starts that learned potentials proposed, and r²SCAN+rVV10, optB88-vdW and RPBE are single points on those structures. optB88-vdW is close kin to rev-vdW-DF2, so their agreement shows little, and RPBE has no dispersion, so it binds large fragments too weakly. A star marks what is adsorbed. Each fragment is alone in its cell on a clean face, where a film that grows is crowded and rough. Energies are electronic, with no zero-point energy unless they say so. The slab is Al32Ni32, with its lowest 32 atoms held, in a cell of 0.94 nm² by 22.5 Å, with a dipole correction. Its k-mesh is 2×2 shifted for structures and 3×3 for energies, which are extrapolated from a Gaussian smearing of 0.2 eV. Each energy had a search for lower electronic states. rev-vdW-DF2's also tested for a magnet, and the other methods have spin only where it found one. Free molecules and solids were relaxed in rev-vdW-DF2 too, in cells and meshes of their own, and each method has one cutoff for them and the slab. Atoms count as bonded within 1.22 times the sum of their covalent radii plus 0.1 Å, and hollows of different stacking aren't told apart. Wavenumbers are with the slab held still, so by the reduced mass the stretch of a bond to one of its atoms is too low, by up to about half where that atom is much the lighter.", "search": "The learned potential PET-MAD relaxed 112 starts, which were made by docking it at random sites. It then tried 64 changes to the lowest. Another learned potential relaxed 144 more starts. DFT relaxed 5 of the proposed structures.", "known_errors": ["Against 9 binding energies of H, O and small molecules on Ru, Rh and Ir, derived from measurements, the mean absolute error was 0.33 eV (29% of the mean size) in rev-vdW-DF2, 0.49 (43%) in r²SCAN+rVV10, 0.33 (29%) in optB88-vdW and 0.29 (25%) in RPBE. In rev-vdW-DF2, all of them were too strong. RPBE's error is mostly that of NH₃ and two alkanes, which it binds too weakly or not at all. In rev-vdW-DF2, 7 differences between them of over 0.2 eV (0.61 on average) were 25% off, and 100% had the right sign. So rev-vdW-DF2 missed our pass mark (0.2 eV and 25%, with differences under 50% off and 85% right in sign). Trends between faces are barely tested. No measured case had a halogen, a precursor or a large ligand, or was on Mo or a compound.", "In all 26 whole reactions that were checked against tabulated enthalpies (of metal halides, carbonyls and RuO₄), all four methods put the way from the gaseous precursor to the film too far uphill, by a mean 1.6 to 1.9 eV a molecule (47% to 57% of the mean size). Their spread doesn't show this error, and how it's shared among the steps is unknown.", "A random 75 early fragments were searched again, about three times as hard and from another seed. In rev-vdW-DF2 that found a state over 0.1 eV lower (3% of a mean formation energy) in 6 of them, by at most 0.8 eV. The larger ones among them had had about 50 to 65 starts on PET-MAD, where later ones have 112."], "first_starts_that_became_something_else_on_PET-MAD": {"AlI* + I*": 61, "Al* + 2 I*": 6}, "formation_energy_eV": {"reaction": "Al(solid) + 2 HI(g) → AlI2* + H2(g)", "rev-vdW-DF2": -3.43, "r²SCAN+rVV10": -3.66, "optB88-vdW": -3.6, "RPBE": -2.68, "range": "0.98 eV, 29% of their mean size (0.23 eV without RPBE)", "signs": "agree"}, "in_rev-vdW-DF2": {"bonded": "Al to 2 Al and 2 Ni", "bonds_to_the_slab_Å": {"Al1–Ni(s)": [2.42, 2.42], "Al1–Al(s)": [2.83, 2.83]}, "own_bonds_Å": {"Al1–I2": 2.57, "Al1–I3": 2.57}, "bader_charge_e": 0.34, "bader_charges_e": {"Al1": 1.66, "I2": -0.66, "I3": -0.66}, "work_function_eV": {"clean": 4.89, "with_it": 5.08}, "d_band_centre_of_the_bonded_atoms_when_clean_eV": -1.53, "largest_move_of_a_slab_atom_Å": 0.1, "wavenumbers_cm-1": "15 18 25 49 60 106 114 337 341", "poses_and_their_eV_above_it_on_the_structures_mesh": [["Al to 2 Al and 2 Ni", 0.0], ["Al to 2 Al and 1 Ni; I to 1 Ni", 0.32]], "structure_Å": "Al1 0.00 0.00 1.85; I2 -1.74 1.23 3.28; I3 1.74 -1.23 3.29; Al(s) -1.74 1.23 0.00; Al(s) 1.74 -1.23 -0.01; Ni(s) 0.79 1.12 -0.14; Ni(s) -0.79 -1.12 -0.14"}, "doubts": ["Some of these results are doubtful; see the notes after them."], "notes_on_the_results": {"doubts": ["In DFT 2 of its 5 starts didn't stay whole, and the lowest of those became AlI* + I*, so this minimum may be a high and short-lived one, whose energy is no guide to how strongly the face binds it."]}, "run_times": ["a search for a fragment's poses with the learned potential PET-MAD (67 atoms): 366 s on 16 vCPUs (AMD EPYC).", "relaxations with a learned potential, and not DFT (67 atoms): 17 s on one shared H100.", "rev-vdW-DF2 relaxation of a slab, 6 runs (64 to 67 atoms): 23 to 128 s each on 16 vCPUs (AMD EPYC).", "rev-vdW-DF2 single point on a slab, with a search for lower electronic states, 3 runs (64 to 67 atoms): 11 to 163 s each on 16 vCPUs (AMD EPYC).", "r²SCAN+rVV10 single point on a slab, with a search for lower electronic states, 2 runs (64 to 67 atoms): 71 to 127 s each on 16 vCPUs (AMD EPYC).", "optB88-vdW single point on a slab, with a search for lower electronic states, 2 runs (64 to 67 atoms): 18 to 39 s each on 16 vCPUs (AMD EPYC).", "RPBE single point on a slab, with a search for lower electronic states, 2 runs (64 to 67 atoms): 17 to 31 s each on 16 vCPUs (AMD EPYC).", "rev-vdW-DF2 force constants of an adsorbate by finite differences in the DFT code (67 atoms): 208 s on 16 vCPUs (AMD EPYC)."]}